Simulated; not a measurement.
{"material": "amorphous La₅₀Hf₄₀Pb₁₀ oxide", "nominal_atomic_percent": {"Hf": 15.09, "La": 18.87, "O": 62.26, "Pb": 3.77}, "how_its_cells_were_made": "The learned potential PET-MAD-S 1.6 cooled 6 melts of about 99 atoms (starting temperature 4300 to 4500 K) at 94 to 99 K/ps, with its pressure corrected to DFT's, to 45% of their starting temperature, and then to 300 K in a few ps. VASP, in r²SCAN+rVV10 without spin, then relaxed each glass's atoms and volume at 0 K. Springs kept the hot anions from pairing. So fast a quench leaves more disorder than a real glass has, and the composition may really crystallise or unmix.", "cell": "Number 4 of 6. One cell's values scatter about the glass's.", "atoms_in_the_cell": {"Hf": 15, "La": 20, "O": 63, "Pb": 3}, "structure": {"method": "A learned potential's quench, last relaxed in r²SCAN+rVV10 by our DFT code.", "cubic_cell_side_angstrom": 11.678, "positions_angstrom": {"Hf": [[6.89, 7.42, 4.78], [6.83, 10.68, 10.34], [1.74, 5.13, 10.46], [10.03, 0.6, 10.02], [5.84, 1.63, 4.35], [10.27, 7.63, 5.9], [5.89, 8.87, 2.0], [1.16, 2.58, 8.88], [8.24, 10.47, 4.29], [11.22, 2.38, 4.46], [9.6, 7.28, 2.86], [2.33, 10.27, 1.49], [7.42, 2.81, 10.73], [10.77, 4.66, 7.66], [4.73, 4.24, 10.22]], "La": [[4.44, 9.6, 5.81], [2.63, 0.98, 4.99], [8.33, 9.85, 7.71], [0.47, 11.26, 7.43], [6.74, 4.95, 1.55], [4.52, 8.03, 10.0], [8.74, 1.75, 7.13], [1.08, 5.47, 4.71], [0.28, 10.03, 4.06], [0.6, 1.31, 0.82], [10.12, 4.88, 11.62], [9.44, 10.09, 0.91], [2.95, 6.93, 1.63], [5.09, 0.58, 1.0], [8.21, 4.3, 4.88], [4.54, 5.2, 5.41], [0.47, 8.37, 10.98], [1.73, 7.87, 7.53], [8.74, 1.62, 2.28], [7.61, 5.98, 8.61]], "O": [[4.37, 10.15, 1.91], [0.51, 3.46, 10.94], [9.21, 2.2, 4.62], [0.36, 0.9, 9.87], [8.99, 10.52, 10.3], [4.25, 3.01, 4.76], [11.49, 9.14, 6.38], [6.92, 0.08, 3.37], [10.21, 7.91, 1.07], [2.79, 0.32, 0.27], [0.13, 0.63, 5.23], [1.58, 11.66, 2.82], [6.35, 5.67, 3.8], [9.99, 11.6, 8.12], [11.09, 2.64, 7.8], [7.07, 0.9, 11.37], [4.88, 0.22, 5.64], [6.86, 2.97, 3.14], [11.56, 6.34, 6.71], [5.33, 7.31, 1.0], [2.76, 6.48, 5.95], [11.01, 2.43, 2.5], [6.98, 10.01, 0.67], [1.86, 8.76, 2.72], [0.78, 6.11, 0.27], [8.98, 2.21, 9.59], [3.49, 5.35, 11.49], [10.89, 4.14, 5.42], [4.31, 1.21, 3.03], [11.3, 7.05, 3.93], [10.09, 0.7, 0.35], [2.07, 1.44, 7.52], [5.21, 8.24, 3.88], [8.78, 6.61, 4.77], [6.65, 2.43, 6.09], [1.5, 3.06, 4.22], [3.15, 5.41, 3.34], [2.24, 10.36, 5.68], [7.76, 8.44, 2.88], [5.24, 5.93, 9.31], [0.39, 10.34, 0.63], [6.79, 8.87, 9.41], [7.63, 4.99, 10.81], [2.69, 8.83, 11.66], [5.58, 3.27, 0.14], [8.76, 4.37, 7.2], [6.33, 6.43, 6.4], [8.64, 11.42, 5.89], [9.73, 9.0, 4.4], [7.03, 9.3, 5.62], [9.66, 11.14, 2.96], [3.85, 8.9, 7.95], [9.01, 7.66, 7.41], [10.11, 5.51, 9.38], [4.88, 10.66, 10.6], [2.02, 6.95, 9.62], [6.97, 0.06, 8.52], [0.94, 9.6, 9.08], [1.0, 4.58, 8.51], [6.17, 3.22, 9.14], [8.97, 5.53, 2.2], [3.02, 3.41, 9.64], [8.54, 3.25, 0.68]], "Pb": [[5.26, 1.43, 7.76], [3.13, 3.27, 2.64], [2.83, 11.15, 9.81]]}}, "density": {"method": "The volume that VASP's r²SCAN+rVV10 gave after the learned potential's quench.", "known_error": "It was 4% from the measured density (root mean square) in 45 oxide glasses and dense films.", "g_per_cm3": 7.39}, "thermal_conductivity": {"method": "Calculated by the harmonic theory of Allen and Feldman, in r²SCAN+rVV10 without spin, by our plane-wave PAW DFT code. That relaxed the cell's atoms again at its volume, to 0.003 eV/Å, and found its force constants by perturbation theory, at 500 eV and Γ. They were interpolated to 4×4×4 wavevectors, with the long-ranged forces of the Born charges. A mode's diffusivity sums its couplings to the others by the heat flux, and we gave that sum's delta function a Gaussian's standard deviation of 0.87 meV, which is four spacings of the lower half of the modes. The modes have Bose–Einstein statistics, and the structure is frozen at every temperature. Anharmonicity, the long free paths of sound waves, any electrons' heat and a film's interfaces are left out.", "known_error": "It usually reads low, and it failed its check on films. For about 55 bulk oxide glasses at room temperature, it gave a median 0.8 of the measured value, and 0.65 to 1.1 for eight in ten. About a quarter of those were measured as diffusivities, which we multiplied by our own heat capacities. For 19 oxide and nitride films the median was 0.8 too, but that range was 0.5 to 1.6, and it predicted the changes between one laboratory's films no better than assuming none. In–Zn and In–Ga–Zn oxides read 0.45 to 0.75, and no oxide of Hf or Zr could be checked. Other temperatures are nearly unchecked, and the cold values can be much lower still, as Si₃N₄'s was at 100 K.", "cautions": ["Some of these results are doubtful; see the notes after them."], "at_300_k_w_per_m_k": 0.67, "along_x_y_and_z_at_300_k_w_per_m_k": [0.663, 0.671, 0.677], "by_temperature_w_per_m_k": {"100 K": 0.374, "150 K": 0.494, "200 K": 0.577, "250 K": 0.632, "300 K": 0.67, "400 K": 0.715, "500 K": 0.739, "600 K": 0.753}, "notes_on_the_results": {"cautions": ["In this cell, some interpolated modes away from Γ are imaginary, and are left out."]}}, "dielectric_response": {"method": "Perturbation theory in r²SCAN+rVV10 by our DFT code, on a shifted 2×2×2 mesh, with the ions' part from the harmonic modes at Γ. One soft mode can dominate that part in a cell.", "known_error": "These weren't themselves checked against measurements. In 356 oxide cells both constants were a median 2% above those of a method in VASP, whose static constant erred by about 25% against measured oxides. That one was 1.6 to 1.8 times too high for five of nine films with much La or Zr, and only 0.4 to 0.6 of the four highest measured constants, those of Nb₂O₅, SrTa₂O₆, LaLuO₃ and a bismuth borate.", "electronic_dielectric_constant": 4.24, "static_dielectric_constant": 24.0, "mean_born_charges_e": {"Hf": 4.7, "La": 4.16, "O": -2.58, "Pb": 2.85}}, "run_times": ["r²SCAN+rVV10 relaxation, perturbation theory with a field and Allen–Feldman sums in our DFT code (101 atoms): 976 s on 16 vCPUs (AMD EPYC)."]}